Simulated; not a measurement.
{"formula": "CdCl2", "space_group": "R-3m", "property": "relaxed structure and ground state", "method": {"name": "LDA", "program": "dft", "in_general": "The crystal is relaxed with density functional theory in a plane-wave PAW code, using LDA, the local density approximation, with spin. DFT starts from a learned potential's guess (PET-MAD or PET-OMat) where that lies near the starting structure, and from the starting structure too where the guess goes far. A few collinear magnetic orders are tried wherever a moment survives, and the relaxation keeps the starting symmetry unless such an order lowers it. All this is at 0 K, for perfectly ordered crystals, without zero-point energy, spin–orbit coupling, a Hubbard U or long-range dispersion forces.", "caveats": ["Its PAW files were made for PBE, and in tests two programs' LDA formation energies typically differed by 0.01 eV per atom, and by 0.02 in oxides."]}, "structure": {"cell": {"a": 3.767, "c": 17.009}, "sites": [["Cd", "3a", 0, 0, 0], ["Cl", "6c", 0, 0, 0.2501]], "relaxed_in": "LDA", "starting_structure": "a measured one from the Crystallography Open Database", "before_relaxation": {"space_group": "R-3m", "cell": {"a": 3.853, "c": 17.458}, "sites": [["Cd", "3a", 0, 0, 0], ["Cl", "6c", 0, 0, 0.25]]}}, "values": {"volume_Å3_per_atom": 23.22, "density_g_per_cm3": 4.37, "formation_energy_eV_per_atom": -1.265, "band_gap_eV": 3.33, "least_direct_gap_eV": 3.58, "magnetic_order": "none"}, "measured": ["Measured at an unlisted temperature: a = 3.853 Å and c = 17.458 Å (Zeitschrift für Kristallographie 74, 546, 1930; COD 1011332). Cells that old were often given in kX units, and so may be 0.2% too short. The relaxed volume is 6.9% smaller. In the measured cell, the relaxed fractional coordinates put every atom within 0.01 Å of its measured place."], "notes_on_the_results": {"notes": ["Relaxed CdCl₂: space group R-3m, 3 atoms in the primitive cell, 23.22 Å³ per atom, 4.37 g/cm³", "Neighbours: Cd has 6 Cl at 2.59 Å [CdCl₆ octahedron, angles 87 to 93°]. Cl has 3 Cd at 2.59 Å. The shortest Cd–Cd distance is 3.77 Å.", "The strongest bonds, judged by their lengths, form layers, and the shortest contact between those is Cl–Cl at 3.58 Å.", "Formation energy: −1.265 eV per atom, from hcp Cd (space group P6_3/mmc) and Cl₂ molecules.", "Magnetism: no moments survive from a start with parallel spins.", "Band gap (LDA): 3.33 eV, indirect, from the zone-boundary point k = (0, 0.5, 1) to Γ. The least direct gap is 3.58 eV, at Γ. Here k is in the reciprocal axes of the conventional cell."]}, "run_times": {"this_calculation": ["LDA single point (3 atoms, 108 k-points, spin-polarised): 4 s on 4 vCPUs (AMD EPYC).", "LDA relaxation, 2 runs (3 atoms): 8 s (108 k-points, 7 steps) and 8 s (675 k-points, 5 steps) on 4 vCPUs (AMD EPYC).", "LDA single point with band energies, 2 runs (3 atoms, 196 k-points): 1 s (bands at 99 k-points) and 1 s (bands at 9 k-points) on 4 vCPUs (AMD EPYC).", "Together these used 88 vCPU-seconds."]}}